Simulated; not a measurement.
{"formula": "LiCuSn2Cl6", "space_group": "R3", "property": "effective masses", "method": {"name": "r²SCAN+rVV10 without spin–orbit coupling or phonons, as the bare bands' conductivity masses, averaged over each edge's carriers at 300 K", "program": "The DFT code and BoltzTraP2 26.3.1", "known_error": "We have no test on bands as narrow as its holes', whose masses depend strongly on the functional, and whose real carriers often hop as small polarons, while in our tests the electrons' masses of 12 semiconductors were 8% off HSE06's."}, "notes": ["A carrier's mass is the harmonic mean over directions.", "The distance to the next band is the least at one k-point, among the states within 0.1 eV of the edge.", "Spin–orbit coupling on its heavy atoms can change the masses markedly.", "Values are capped at 50 mₑ. A heavier mass is only rough, and the interpolation's noise can make it far too light.", "Coordinates of k are in the reciprocal axes of the conventional cell.", "The remaining notes are on the crystal's structure and ground state.", "r²SCAN binds monovalent Cu in halides too weakly against divalent Cu and the metal, by 0.3 to 0.5 eV for each Cu atom in our tests against measurement. So it makes the real CuCl, CuBr and CuI unstable, and halides with less Cu too stable.", "r²SCAN+rVV10 puts Cu's and Ag's filled d levels too high, so such a compound's gap is typically 1 to 2 eV too narrow, and can close.", "With spin–orbit coupling a gap in r²SCAN+rVV10 is usually too narrow, so it needn't be nearer the real one than the gap without."], "caution": "Some of these results are doubtful; see the notes after them.", "values": {"electron_mass_mₑ": 0.74, "electron_masses_by_direction_mₑ": {"in the ab plane": 1.0, "along c": 0.48}, "electron_density_of_states_mass_mₑ": 0.77, "effective_density_of_conduction_states_at_300_K_per_cm3": 1.7e+19, "conduction_bottom_at": "zone-boundary point k = (0, 0, 1.5)", "distance_to_the_next_conduction_band_eV": 0.81, "hole_mass_mₑ": 11, "hole_masses_by_direction_mₑ": {"in the ab plane": 7.3, "along c": "over 50"}, "hole_density_of_states_mass_mₑ": 22, "effective_density_of_valence_states_at_300_K_per_cm3": 2.5e+21, "valence_top_at": "near k = (0, 0, 1.01)", "distance_to_the_next_valence_band_eV": 0.0}, "structure": {"cell": {"a": 6.948, "c": 17.495}, "sites": [["Li", "3a", 0, 0, 0], ["Cu", "3a", 0, 0, 0.4499], ["Sn", "3a", 0, 0, 0.2073], ["Sn", "3a", 0, 0, 0.6907], ["Cl", "9b", 0.0056, 0.5906, 0.2652], ["Cl", "9b", 0.0213, 0.4226, 0.7679]], "relaxed_in": "r²SCAN+rVV10", "starting_structure": "a calculated one from the Alexandria database"}, "ground_state": {"method": "r²SCAN+rVV10", "program": "dft", "energy_above_hull_meV_per_atom": 53, "magnetic_order": "none"}, "notes_on_the_results": {"notes": ["The valence band comes within 0.02 eV of its top at the zone-boundary point k = (0, 0, 1.5) too.", "Holes, whose edge lies at a point near k = (0, 0, 1.01): 7.28 mₑ in the ab plane and 93 along c, with a harmonic mean of 10.5. Their band comes within 0.02 eV of that edge at the zone-boundary point k = (0, 0, 1.5), where the gap counts as direct. Their density-of-states mass, with all bands and valleys, is 21.6 mₑ. At the edge's own wavevector, the next band lies 0.02 eV lower. Among the states within 0.1 eV of the edge, that vertical distance falls to zero.", "HSE06 puts the valence top at zone-boundary point k = (0, 0.5, 1), so the holes' masses may differ from these."]}, "run_times": {"this_property": ["r²SCAN+rVV10 single point with band energies, 3 runs (10 atoms, 50 k-points): from 10 s (bands at 1 k-point) to 19 s (bands at 40 k-points) on 4 vCPUs (Intel Xeon), summing to 46 s.", "r²SCAN+rVV10 single point with band energies, 4 runs (10 atoms, 50 k-points): from 9 s (bands at 260 k-points) to 52 s (bands at 320 k-points) on 16 vCPUs, summing to 1.9 min.", "BoltzTraP2, band interpolation and Boltzmann transport (10 atoms, 3 bands, 566 irreducible k-points): 16 s on 4 vCPUs (AMD EPYC).", "Together these used 34 vCPU-minutes."]}}